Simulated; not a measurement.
{"reaction": "Ga(iBu)3 → GaH(iBu)2 + Me2C=CH2", "what": "β-Hydride elimination from iBu in triisobutylgallium, in the gas", "ligands": {"iBu": "isobutyl"}, "about": "Each species is calculated as one uncharged molecule in vacuum, in its lowest form found, whatever its form in a real solid, liquid or vapour. Molecules are chosen to fill series, and some have never been made.", "series": ["β-Hydride elimination from iBu in M(iBu)3, in the gas", "β-Hydride elimination from X in GaX3, in the gas", "β-Hydride elimination from iBu in Ga(iBu)Z2, in the gas"], "method": {"program": "The DFT code, in Gaussian basis sets, with all electrons and scalar relativity (X2C).", "structures": "Shapes, conformers and spins were searched with the learned potential OrbMol-v2. The lowest few of each spin were then relaxed in PBE0-D3(BJ), which also gave the harmonic vibrations. That used x2c-TZVPPall on C and H, and the energies' basis on other atoms.", "energies": "Single points on those structures, each with a search for lower electronic states, in x2c-TZVPPall (quadruple zeta from K on) with added diffuse functions, and with no counterpoise correction. Open shells are unrestricted, and so is a singlet where that lowers it. Each species has the spin that is lowest in ωB97M-V, which is the main method. ωB97M(2) is a double hybrid.", "CCSD(T)": "On restricted Hartree–Fock orbitals, in x2c-TZVPPall, plus MP2's change on going to x2c-QZVPPall with added diffuse functions. Hf to Hg instead have cc-pwCVTZ-PP and cc-pwCVQZ-PP, with core potentials. The valence is correlated, with any shells just under it, and the rest is frozen. It isn't extrapolated to a complete basis.", "thermal_terms": "An ideal gas at 1 bar, of rigid rotors with PBE0-D3(BJ)'s unscaled harmonic vibrations. The entropy of modes under about 100 cm⁻¹ is damped by Grimme's formula. Only one conformer counts, so entropies and free energies of floppy molecules are rough. All the methods share these terms, and the spin–orbit shift.", "charges_and_bond_orders": "Intrinsic charges and spin populations come from the DFT code's own form of intrinsic atomic orbitals, and bond orders are Wiberg–Mayer indices in similar orbitals.", "spin_orbit_coupling": "Only degenerate radicals' first-order lowering is counted, from their PBE0 orbitals, or for a free atom from the DFT code's built-in PBE atom."}, "check_against_measurements": "This kind of step is unchecked, as the check had no such case. On 16 measured enthalpies of reductive elimination (of H2, CH4, SiH4 or a halogen, mostly from groups 13 and 14), ωB97M-V is off by a mean of 11 kJ/mol (3.7%), and passes the marks that were set beforehand.", "check_of_the_search": "Of 139 random reactions that were searched again, with 2.5 times the effort and other random starts, 0 of 263 species and 2 of 32 saddles came out over 4 kJ/mol lower. The largest fall in a barrier was 41 kJ/mol (13%). The reaction enthalpies moved by a mean of 0.1 kJ/mol (0.04%). That leaves out 1 whose repeat hadn't ended.", "products_less_reactants": {"enthalpy_at_298_K_kJ_per_mol": {"ωB97M-V": 98.0, "PBE0-D3(BJ)": 105.1, "r²SCAN-D4": 96.6, "ωB97M(2)": 100.1, "CCSD(T)": 99.5}, "agreement": "The 5 values agree on its sign. They span 9 kJ/mol, or 9% of ωB97M-V's.", "its_parts_kJ_per_mol": {"ωB97M-V electronic energy": 114.7, "spin–orbit shift": 0.0, "PBE0-D3(BJ) zero-point energy": -17.6, "heating to 298 K": 1.0}, "PBE0-D3(BJ)_entropy_at_298_K_J_per_mol_K": 193, "ωB97M-V_Gibbs_energy_at_1_bar_kJ_per_mol": {"298 K": 40, "500 K": -1, "700 K": -43}, "D3(BJ)_dispersion's_part_of_PBE0's_value_kJ_per_mol": 18.6}, "barrier": {"path": "One step, in the reactant's spin, in which a hydrogen moves from the ligand's β carbon to the centre, through a four-membered ring. No other mechanism was searched, and one may be faster.", "search": "It's the lowest found in 48 tries with the learned potential OrbMol-v2, refined in PBE0-D3(BJ). Only the potential's own saddle, which lies close by, was followed downhill to both sides.", "check_against_measurements": "A check on 9 measured activation energies (of β-hydride elimination from alkyls of B, Al and Ga, and of the decay of SiH4, Si2H6 and GeH4) missed its marks, as only 5 gave a saddle in PBE0. With ωB97M-V added for such saddles, 9 of the same cases give one, and ωB97M-V is off by a mean of 10 kJ/mol (6.3%), and most on Si2H6, whose saddle lies under its products. Its changes between like molecules are 83% off, and too few are clear for a verdict.", "from_the_separate_reactants_to_the_saddle_without_tunnelling": {"enthalpy_at_298_K_kJ_per_mol": {"ωB97M-V": 128.1, "PBE0-D3(BJ)": 122.3, "r²SCAN-D4": 109.3, "ωB97M(2)": 128.4, "CCSD(T)": 127.4}, "agreement": "The 5 values agree on its sign. They span 19 kJ/mol, or 15% of ωB97M-V's.", "its_parts_kJ_per_mol": {"ωB97M-V electronic energy": 140.8, "spin–orbit shift": 0.0, "PBE0-D3(BJ) zero-point energy": -10.8, "heating to 298 K": -1.9}, "PBE0-D3(BJ)_entropy_at_298_K_J_per_mol_K": -9, "ωB97M-V_Gibbs_energy_at_1_bar_kJ_per_mol": {"298 K": 131, "500 K": 131, "700 K": 130}, "D3(BJ)_dispersion's_part_of_PBE0's_value_kJ_per_mol": -6.8}, "saddle_in_PBE0-D3(BJ)": {"imaginary_wavenumber_cm⁻¹": 650, "breaking": [{"bond": "C–H", "length_Å": 1.728, "order": 0.25}, {"bond": "Ga–C", "length_Å": 2.15, "order": 0.52}], "forming": [{"bond": "Ga–H", "length_Å": 1.669, "order": 0.58}], "moving_hydrogen's_intrinsic_charge_e": -0.11, "centre's_intrinsic_charge_e": 0.6, "atoms_Å": "Ga 0.000 0.000 0.000; C -0.047 2.824 -2.010; C -1.063 2.675 -0.889; C -0.571 3.356 0.379; C -1.432 1.215 -0.638; H 0.156 3.876 -2.224; H -0.401 2.355 -2.932; H 0.901 2.351 -1.741; H -1.976 3.198 -1.206; H -0.385 4.420 0.213; H -1.300 3.264 1.187; H 0.365 2.907 0.723; H -2.230 1.162 0.109; H -1.844 0.772 -1.550; C -0.798 -2.237 -2.270; C 0.347 -1.866 -1.375; C 1.011 -2.999 -0.650; C 1.112 -0.726 -1.691; H -1.327 -1.354 -2.627; H -1.507 -2.897 -1.771; H -0.391 -2.759 -3.143; H -0.701 -1.514 -0.048; H 1.708 -2.635 0.104; H 1.581 -3.584 -1.380; H 0.285 -3.656 -0.172; H 2.158 -0.710 -1.412; H 0.831 -0.137 -2.555; C 3.462 0.006 2.664; C 2.692 0.156 1.357; C 3.037 1.477 0.689; C 1.191 0.009 1.588; H 4.542 0.077 2.505; H 3.252 -0.954 3.139; H 3.176 0.794 3.367; H 3.023 -0.651 0.690; H 2.533 1.583 -0.275; H 4.112 1.570 0.518; H 2.727 2.316 1.319; H 0.991 -0.910 2.147; H 0.844 0.829 2.228"}}, "rates": {"method": "Transition-state theory for this one path, with no tunnelling or recrossing. It's capped where the step or its reverse would outrun the collisions of hard spheres 5 Å across. It's the forward rate alone, in the high-pressure limit, so a small molecule at a reactor's pressure can be far slower, and a surface far faster. The rates aren't checked against measurements, and an error of 10 kJ/mol changes one 8-fold at 300 °C. The methods share their entropies, whose error can be tenfold too, and isn't in the spread.", "200 °C": {"log10_of_the_rate_per_s": {"ωB97M-V": -1.5, "PBE0-D3(BJ)": -0.8, "r²SCAN-D4": 0.6, "ωB97M(2)": -1.5, "CCSD(T)": -1.4}, "spread_across_methods_in_powers_of_ten": 2.1, "in_ωB97M-V": {"set_by": "the saddle", "ΔH_kJ_per_mol": 128, "log10_of_the_prefactor_of_exp(−ΔH/RT)_per_s": 12.7}}, "300 °C": {"log10_of_the_rate_per_s": {"ωB97M-V": 1.2, "PBE0-D3(BJ)": 1.7, "r²SCAN-D4": 2.9, "ωB97M(2)": 1.1, "CCSD(T)": 1.2}, "spread_across_methods_in_powers_of_ten": 1.7, "in_ωB97M-V": {"set_by": "the saddle", "ΔH_kJ_per_mol": 128, "log10_of_the_prefactor_of_exp(−ΔH/RT)_per_s": 12.8}}, "400 °C": {"log10_of_the_rate_per_s": {"ωB97M-V": 3.0, "PBE0-D3(BJ)": 3.5, "r²SCAN-D4": 4.5, "ωB97M(2)": 3.0, "CCSD(T)": 3.1}, "spread_across_methods_in_powers_of_ten": 1.5, "in_ωB97M-V": {"set_by": "the saddle", "ΔH_kJ_per_mol": 128, "log10_of_the_prefactor_of_exp(−ΔH/RT)_per_s": 12.9}}}, "species": [{"species": "Ga(iBu)3", "name": "triisobutylgallium", "formula": "C12H27Ga", "spin": "singlet", "starts_relaxed": {"by the learned potential": 48, "by DFT, until clearly higher": 2}, "in_PBE0-D3(BJ)": {"bonds_to_the_centre": [{"ligand": "iBu", "count": 3, "distances_Å": {"Ga–C": 1.976}, "bond_order": 0.86, "relaxed_force_constant_N_per_m": 215, "ligand's_intrinsic_charge_e": -0.28}], "angles_degrees": {"C–Ga–C": [120]}, "centre's_charge_e": {"intrinsic": 0.84, "Bader": 1.28}, "dipole_moment_D": 0.27, "highest_filled_level_eV": -6.82, "orbital_gap_eV": 6.34, "zero_point_energy_kJ_per_mol": 954.0, "entropy_at_298_K_J_per_mol_K": 578, "strongest_harmonic_infrared_bands_[cm⁻¹,km/mol]": [[3016, 99], [3028, 171], [3062, 67], [3091, 119], [3112, 266]], "atoms_Å": "Ga 0.000 0.000 0.000; C -2.800 3.095 -1.152; C -1.473 2.412 -0.850; C -0.500 2.606 -2.004; C -1.659 0.929 -0.540; H -2.669 4.162 -1.349; H -3.498 2.988 -0.319; H -3.267 2.647 -2.035; H -1.041 2.898 0.035; H -0.359 3.663 -2.242; H 0.486 2.189 -1.776; H -0.870 2.109 -2.905; H -2.382 0.804 0.276; H -2.100 0.421 -1.406; C 0.320 -1.508 -2.945; C -0.323 -2.303 -1.817; C -0.182 -3.798 -2.072; C 0.266 -1.902 -0.466; H 0.164 -0.432 -2.822; H -0.088 -1.787 -3.920; H 1.399 -1.686 -2.972; H -1.394 -2.065 -1.810; H -0.665 -4.380 -1.284; H 0.874 -4.083 -2.095; H -0.628 -4.088 -3.027; H -0.187 -2.502 0.333; H 1.336 -2.140 -0.444; C 3.787 1.212 1.714; C 2.796 0.524 0.785; C 3.158 0.790 -0.670; C 1.359 0.952 1.073; H 4.813 0.886 1.524; H 3.555 1.005 2.761; H 3.749 2.297 1.575; H 2.874 -0.557 0.955; H 2.504 0.242 -1.356; H 4.185 0.493 -0.892; H 3.061 1.855 -0.900; H 1.121 0.778 2.131; H 1.257 2.033 0.922"}}, {"species": "GaH(iBu)2", "name": "hydridodiisobutylgallium", "formula": "C8H19Ga", "spin": "singlet", "starts_relaxed": {"by the learned potential": 36, "by DFT, until clearly higher": 3}, "in_PBE0-D3(BJ)": {"bonds_to_the_centre": [{"ligand": "H", "count": 1, "distances_Å": {"Ga–H": 1.569}, "bond_order": 0.92, "relaxed_force_constant_N_per_m": 211, "ligand's_intrinsic_charge_e": -0.17}, {"ligand": "iBu", "count": 2, "distances_Å": {"Ga–C": 1.971}, "bond_order": 0.88, "relaxed_force_constant_N_per_m": 220, "ligand's_intrinsic_charge_e": -0.28}], "angles_degrees": {"C–Ga–C": [122], "C–Ga–H": [118, 120]}, "centre's_charge_e": {"intrinsic": 0.72, "Bader": 1.25}, "dipole_moment_D": 0.68, "highest_filled_level_eV": -7.02, "orbital_gap_eV": 6.11, "zero_point_energy_kJ_per_mol": 653.1, "entropy_at_298_K_J_per_mol_K": 482, "strongest_harmonic_infrared_bands_[cm⁻¹,km/mol]": [[647, 105], [1915, 268], [3016, 70], [3100, 81], [3113, 168]], "atoms_Å": "Ga 0.000 0.000 0.000; H -1.172 0.405 0.961; C 0.907 -4.018 1.304; C 0.091 -2.789 0.926; C -0.986 -3.155 -0.086; C 0.977 -1.666 0.391; H 1.665 -3.773 2.051; H 0.275 -4.811 1.712; H 1.423 -4.419 0.427; H -0.412 -2.427 1.831; H -1.626 -3.961 0.277; H -1.635 -2.301 -0.310; H -0.534 -3.485 -1.026; H 1.508 -2.004 -0.505; H 1.755 -1.419 1.125; C 0.372 -0.547 -3.305; C 1.250 0.499 -2.634; C 1.751 1.509 -3.658; C 0.503 1.181 -1.491; H 0.896 -1.050 -4.121; H 0.048 -1.317 -2.598; H -0.526 -0.082 -3.723; H 2.125 -0.016 -2.217; H 2.409 2.248 -3.195; H 2.304 1.023 -4.466; H 0.911 2.048 -4.106; H 1.117 1.983 -1.061; H -0.395 1.680 -1.874"}}, {"species": "Me2C=CH2", "name": "isobutene", "formula": "C4H8", "smiles": "C=C(C)C", "spin": "singlet"}], "run_times": ["search over shapes, conformers and spins, with the learned potential OrbMol-v2, 3 runs (12 to 40 atoms): 18 to 742 s each on 4 vCPUs (AMD EPYC, Intel Xeon).", "PBE0-D3(BJ) relaxations and vibrations, in the DFT code, 2 runs (28 to 40 atoms): 314 to 448 s each on 16 vCPUs (AMD EPYC).", "single points in four functionals, with PBE0's charges and bond orders, in the DFT code, 3 runs (28 to 40 atoms): 125 to 290 s each on 16 vCPUs (AMD EPYC).", "PBE0-D3(BJ) relaxations and vibrations, in the DFT code (12 atoms): 16 s on 4 vCPUs (AMD EPYC).", "single points in four functionals, with PBE0's charges and bond orders, in the DFT code (12 atoms): 53 s on 4 vCPUs (AMD EPYC).", "CCSD(T) in a triple-zeta basis, and MP2 in a quadruple-zeta one, in the DFT code, 3 runs (28 to 40 atoms): 30 to 89 s each on one H200.", "CCSD(T) in a triple-zeta basis, and MP2 in a quadruple-zeta one, in the DFT code (12 atoms): 16 s on 8 vCPUs (AMD EPYC).", "search for the saddle point, with the learned potential OrbMol-v2 (40 atoms): 2,105 s on 4 vCPUs (AMD EPYC).", "PBE0-D3(BJ) saddle search and vibrations, in the DFT code (40 atoms): 277 s on 16 vCPUs (AMD EPYC)."]}